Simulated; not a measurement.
{"formula": "FeSO4·H2O", "space_group": "C2/c", "property": "magnetic ground state among collinear orders", "method": {"name": "r²SCAN+U (U = 2.5 eV on Fe)", "program": "dft", "known_error": "On oxides and halides with a U in our tests, it told rightly whether a magnet has a net moment or is an antiferromagnet in 158 of 184, missed measured ordered moments by 0.3 μB on average, and gave an order to 10 of 11 that really have none. Its competing phases and elements may have used one too. Put on one zero, their energies agreed within 0.13 meV per atom in nine of ten, but about one magnetic run in fifty ended in another state."}, "notes": ["The moments are spins alone, and a site's is that within a sphere whose radius is about 0.4 of its atom's shortest bond.", "In our tests on oxides, the gap in r²SCAN with a U missed measured ones by 0.5 eV on average, and was about as often too wide as too narrow."], "caution": "Some of these results are doubtful; see the notes after them.", "values": {"magnetic_order": "antiferromagnetic", "kind_of_order_is_decided_in_this_method": true, "net_moment_μB_per_formula_unit": 0.0, "site_moments_μB": {"Fe": [3.47, -3.47]}, "list_of_orders": [{"order": "the ground state's order (spins opposed in all of the Fe–Fe pairs at 3.88 Å and all at 5.19 Å)", "energy_meV_per_magnetic_atom": -7.7}, {"order": "spins opposed in all of the Fe–Fe pairs at 3.88 Å and half at 5.19 Å", "energy_meV_per_magnetic_atom": -5.8}, {"order": "spins opposed in half of the Fe–Fe pairs at 3.88 Å and all at 5.19 Å", "energy_meV_per_magnetic_atom": -4.8}, {"order": "spins opposed in all of the Fe–Fe pairs at 3.88 Å and none at 5.19 Å", "energy_meV_per_magnetic_atom": -4.7}, {"order": "parallel spins", "energy_meV_per_magnetic_atom": 0}]}, "structure": {"cell": {"a": 6.983, "b": 7.675, "c": 7.635, "beta": 116.04}, "sites": [["Fe", "4c", 0.25, 0.25, 0], ["H", "8f", 0.0859, 0.033, 0.7073], ["S", "4e", 0, 0.4097, 0.25], ["O", "4e", 0, 0.8923, 0.25], ["O", "8f", 0.0158, 0.3014, 0.0986], ["O", "8f", 0.1925, 0.4759, 0.8383]], "relaxed_in": "r²SCAN+U (U = 2.5 eV on Fe)", "starting_structure": "a measured one from the Crystallography Open Database"}, "ground_state": {"method": "r²SCAN+U", "program": "dft", "energy_above_hull_meV_per_atom": 0}, "notes_on_the_results": {"notes": ["By their coarse meshes of k-points, the list's energies can be several meV off.", "Spins are opposed in all of the Fe–Fe pairs at 3.88 Å and in all at 5.19 Å. The spins form alternating (100) layers, 3.1 Å apart.", "This is the lowest state found from ten collinear starts. The list's distances and energies, per Fe, are from rougher runs with fewer k-points, on the structure relaxed from parallel spins. With the full k-points, and relaxed only where that promised a gain, this state lies 7.6 meV per Fe below parallel spins. Relaxing this order promised next to no gain, so its structure is the one to which the parallel start relaxed. The list leaves out further states, from −3.8 up.", "The electrons with a U may settle in several states, and this is the lowest that a search found in this cell."]}}